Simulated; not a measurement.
{"formula": "Co2(CO3)Cl2", "space_group": "P2_1/m", "property": "altermagnetism and spin splitting", "method": {"name": "r²SCAN+U+rVV10 (U = 2.3 eV on Co)", "program": "dft", "known_error": "Its classing of a given order agreed with a second analysis for all 137 antiferromagnets in our tests, so it is as sure as the calculated order and structure."}, "notes": ["These values belong to the calculated collinear order, which may well not be the real one, and another order would have others.", "The remaining notes are on the crystal's structure and ground state.", "In our tests on oxides, the gap in r²SCAN with a U missed measured ones by 0.5 eV on average, and was about as often too wide as too narrow.", "r²SCAN+U+rVV10 can choose the wrong magnetic order, or give one to a crystal that really has none."], "values": {"is_altermagnet": false, "largest_spin_moment_within_a_sphere_μB": 2.58, "best_other_order_less_best_altermagnet_meV_per_magnetic_atom": -7.0}, "structure": {"cell": {"a": 4.761, "b": 5.947, "c": 8.343, "beta": 101.28}, "sites": [["Co", "2a", 0, 0, 0], ["Co", "2e", 0.2815, 0.25, 0.7213], ["C", "2e", 0.5553, 0.25, 0.1334], ["O", "2e", 0.2796, 0.25, 0.0954], ["O", "4f", 0.3058, 0.5631, 0.8528], ["Cl", "2e", 0.244, 0.25, 0.4575], ["Cl", "2e", 0.8056, 0.25, 0.7801]], "relaxed_in": "r²SCAN+U+rVV10 (U = 2.3 eV on Co)", "starting_structure": "a calculated one from the Open Quantum Materials Database"}, "ground_state": {"method": "r²SCAN+U+rVV10", "program": "dft", "energy_above_hull_meV_per_atom": 163, "magnetic_order": "antiferromagnetic"}, "notes_on_the_results": {"notes": ["In the calculated order, spins are parallel out to 3.26 Å, and opposed in all of the Co1–Co2 pairs at 4.03 Å and in all of the Co1–Co1 pairs at 4.76 Å. An element's sites are numbered as they come in the structure. The real crystal's pattern can be another.", "It isn't an altermagnet, since a translation takes one spin's atoms to the other's, which makes the two spins' bands the same at every k-point. Of the orders that were searched, the best altermagnet lies 7 meV per Co higher. That compares the best order of each sort on the structure and k-points of the search's rougher runs, and so leaves out what each gains by relaxing.", "The remaining notes are on the crystal's structure and ground state.", "Started from a learned potential's guess instead, DFT relaxes the crystal into another form, with space group P2_1/m and 14.49 Å³ per atom, which is 6 meV per atom lower.", "Another structure of this formula, one from OQMD in space group P2_1/m too, with much the same sites, lies 6 meV per atom below the crystal."]}}